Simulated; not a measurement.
{"formula": "KPd(SO4)2", "space_group": "C2/m", "property": "refractive index and optical absorption", "method": {"name": "r²SCAN by independent particles, moved to HSE06's gap, without excitons, local fields, phonons or spin–orbit coupling", "program": "dft", "known_error": "We have no test on magnets, and in our tests on 54 other crystals with direct gaps over 1.2 eV, it missed the refractive index measured below the gap by 3% on average."}, "notes": ["The onsets share the error of HSE06's gap. In our one test on a magnet of a 4d or 5d metal HSE06's gap was about 2 eV wider than the measured one, and in 44 magnetic insulators of 3d metals it missed by 0.7 eV on average.", "The remaining notes are on the crystal's structure and ground state.", "r²SCAN can choose the wrong magnetic order, or give one to a crystal that really has none."], "caution": "Some of these results are doubtful; see the notes after them.", "structure": {"cell": {"a": 8.341, "b": 5.15, "c": 7.918, "beta": 93}, "sites": [["K", "2a", 0, 0, 0], ["Pd", "2c", 0, 0, 0.5], ["S", "4i", 0.378, 0, 0.6973], ["O", "4i", 0.2655, 0, 0.5508], ["O", "4i", 0.3118, 0, 0.8628], ["O", "8j", 0.0134, 0.2638, 0.3099]], "relaxed_in": "r²SCAN", "starting_structure": "a calculated one from the Alexandria database"}, "values": {"refractive_index_at_long_wavelengths": 1.87, "electronic_permittivity": 3.5, "refractive_index_at_589_nm": 2.0, "refractive_index_at_589_nm_by_polarisation": {"at 39° from a": 1.85, "at 36° from c": 2.06, "along b": 2.09}, "birefringence_at_long_wavelengths": 0.175, "birefringence_at_589_nm": 0.233, "abbe_number": null, "onset_of_direct_absorption_at_1_per_μm_eV": 2.64, "onset_above_band_gap_eV": 0.52, "onset_of_direct_absorption_at_10_per_μm_eV": 2.83, "direct_absorption_at_589_nm_per_μm": 0, "efficiency_of_an_ideal_solar_cell_0.5_μm_thick_by_direct_absorption_percent": 8.1}, "ground_state": {"method": "r²SCAN", "program": "dft", "energy_above_hull_meV_per_atom": 0, "magnetic_order": "antiferromagnetic"}, "notes_on_the_results": {"notes": ["Every transition is moved up by 1.34 eV, which makes the least direct gap 2.17 eV, as in HSE06. The band gap in HSE06 is 2.11 eV, and without phonons nothing is absorbed between the two.", "The transition across r²SCAN's least direct gap is forbidden or nearly so: its Kane energy 2|p|²/m is under 0.01 eV. No transition at that point up to 3.0 eV higher has a mean Kane energy of 1 eV.", "Direct absorption that is under 1 per μm, but can still matter in a thick piece, begins at the least direct gap of 2.17 eV.", "Some polarisation reaches 1 per μm at 2.62 eV, and at 3.39 eV all of them do, a spread of 0.77 eV. The first polarisation lies at 9° from a and the last at 41° from a, 50° apart. In between, the strongest absorption falls back to 1.7 per μm, at 3.09 eV.", "Up to 9 eV, the mean ε₂, smoothed by 0.1 eV, has peaks of 1.5 at 2.9 eV, 3.9 at 4.1 eV and 2.4 at 6.0 eV.", "The mean index rises by 0.1918 from 656 to 486 nm, for an Abbe number of 5.2, which doesn't count, since the crystal absorbs at or near those wavelengths.", "Sunlight (AM1.5G) offers 12.2 mA/cm² above the band gap of 2.11 eV, of which a film 500 nm thick on a mirror, with no reflection at its front, absorbs 4.9 by direct transitions. With only the radiative loss of a perfect absorber with that gap, a film's efficiency would be 8.1%. That is as uncertain as the absorption near the edge.", "The shift exceeds the gap that it corrects, so the strength of the absorption near the edge is uncertain. Where that absorption is strong, the index is uncertain too, even at long wavelengths. In a magnet one shift for all transitions is crude, and those within an ion's own shell, which colour many such crystals, are missing.", "The remaining notes are on the crystal's structure and ground state.", "Without a U, the gap in r²SCAN of a compound with moments on an open d shell can be several times too narrow."]}, "run_times": {"this_property": ["HSE06 single point with band energies (24 atoms, 36 k-points, bands at 7 k-points, spin-polarised): 66 s on 16 vCPUs (AMD EPYC).", "r²SCAN single point with independent-particle optics (24 atoms, 128 k-points, 170 bands, k·p interpolation between the k-points, spin-polarised): 86 s on 16 vCPUs (Intel Xeon).", "r²SCAN single point with independent-particle optics (24 atoms, 128 k-points, 1 k-point for the optics, 41 empty bands, spin-polarised): 16 s on 16 vCPUs (AMD EPYC).", "Together these used 45 vCPU-minutes."]}}